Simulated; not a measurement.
{"formula": "CaAg2Au4", "space_group": "I4/mmm", "property": "band gap", "method": {"name": "HSE06, without phonons or spin–orbit coupling", "program": "dft", "known_error": "In our tests HSE06 closed several narrow gaps, of up to 0.3 eV, and an optical one of 0.75 eV. A zero can also be false where the real crystal has a lower symmetry."}, "structure": {"cell": {"a": 7.14, "c": 5.374}, "sites": [["Ca", "2a", 0, 0, 0], ["Ag", "4d", 0, 0.5, 0.25], ["Au", "8h", 0.3028, 0.3028, 0]], "relaxed_in": "r²SCAN", "starting_structure": "a calculated one from the Alexandria database"}, "values": {"band_gap_eV": 0.0, "band_gap_with_spin_orbit_eV": null}, "ground_state": {"method": "r²SCAN", "program": "dft", "energy_above_hull_meV_per_atom": 6, "band_gap_eV": 0.0, "band_gap_with_spin_orbit_eV": 0.0, "magnetic_order": "none"}, "notes_on_the_results": {"notes": ["HSE06 with spin–orbit coupling wasn't run, since so plain a metal would have no gap with it either."]}, "run_times": {"this_property": ["HSE06 single point with band energies (7 atoms, 5×5×5 k-mesh, bands at 9 k-points): 18 s on 16 vCPUs (AMD EPYC)."]}}